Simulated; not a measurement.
{"formula": "ZnGaAsS", "space_group": "R3m", "property": "point defect", "of": {"defect": "S vacancy"}, "method": {"name": "DD-RSH-CAM supercell at one k-point, with the atoms held where r²SCAN left them after a search in PBEsol, and corrected for its size", "program": "VASP 6.6.1, with our DFT code for the band gap and the permittivities, and pydefect 0.10.1 for the correction", "known_error": "Seven anion vacancies' levels were 0.2 eV from measured ones on average."}, "notes": ["Charges from +2 to −4 were calculated, in a supercell of 48 atoms whose images lie 10.4 Å apart. There, at one mean-value k-point, away from Γ, VASP relaxed 20 defect structures with PBEsol, and then, with r²SCAN, the best at each charge that the defect held. A relaxation stops, often at its first step in the second functional, once it is predicted to gain under 4 meV more in the first or 8 meV in the second, and that gain is counted. One that runs out of steps may have up to 50 meV left. The size correction (after Kumagai and Oba) uses a static permittivity of 10.7 to 11.1 by axis.", "The remaining notes are on the crystal's structure and ground state.", "The gap in r²SCAN is typically 20 to 30% too narrow, by our tests."], "caution": "Some of these results are doubtful; see the notes after them.", "values": {"host_band_gap_eV": 2.19, "stable_charges": [2, 0, -2], "further_charges_may_be_stable": true, "transition_levels": [{"charges": "+2/0", "above_valence_band_eV": 0.58, "below_conduction_band_eV": 1.61}, {"charges": "0/-2", "above_valence_band_eV": 1.85, "below_conduction_band_eV": 0.35}]}, "structure": {"cell": {"a": 3.922, "c": 19.163}, "sites": [["Zn", "3a", 0, 0, 0], ["Ga", "3a", 0, 0, 0.4974], ["As", "3a", 0, 0, 0.8732], ["S", "3a", 0, 0, 0.3748]], "relaxed_in": "r²SCAN", "starting_structure": "a calculated one, made by putting other elements into a structure from the Materials Project or the Crystallography Open Database and relaxing it with the learned potential PET-OMat"}, "ground_state": {"method": "r²SCAN", "program": "our DFT code", "energy_above_hull_meV_per_atom": 40, "magnetic_order": "none"}, "notes_on_the_results": {"notes": ["VASP then ran DD-RSH-CAM on seven of the defect's structures and on the perfect cell, with the atoms held. Those are the states that were stable in r²SCAN or might become so, and the hybrid hasn't tested any other charge. The valence-band top is the perfect cell's highest level, moved by r²SCAN's step from its k-point to the true top, and the gap of 2.2 eV is DD-RSH-CAM's by our DFT code. DD-RSH-CAM's share of exact exchange falls from 100% at short range to 13% at long range, which is the inverse of the crystal's electronic permittivity, and is half way between at 0.4 Å.", "As the Fermi level rises through the gap, the defect's charge goes from +2 to 0, then −2. (+2/0) lies 0.58 eV above the valence-band top and 1.61 eV below the conduction-band bottom. It takes more than one electron at once (negative U), and there the charge +1 lies 0.24 eV higher. (0/−2) lies 1.85 eV above the valence-band top and 0.35 eV below the conduction-band bottom. It takes more than one electron at once, but there the charge −1 lies 0.04 eV higher, so near that a negative U isn't shown.", "Counting from the valence-band top, the study from r²SCAN's energies, in HSE06's gap of 1.9 eV, has (+2/0) at 0.42 eV; (0/−2) at 1.53 eV. That puts (+2/0) 1.50 eV and (0/−2) 0.39 eV below HSE06's conduction-band bottom.", "At a charge of +2, its nearest Ga (at first 2.35 Å away) moves about 0.45 Å outwards, and its 3 nearest Zn (at first 2.40 Å away) move about 0.6 Å outwards. At a charge of 0, its nearest Ga (at first 2.35 Å away) moves about 0.65 Å inwards, and its 3 nearest Zn (at first 2.40 Å away) move by up to 0.5 Å outwards and 0.4 Å inwards. At a charge of −2, its nearest Ga (at first 2.35 Å away) moves about 0.75 Å inwards, and its 3 nearest Zn (at first 2.40 Å away) move about 0.35 Å inwards.", "The study in r²SCAN has these doubts, which the hybrid hasn't tested. With the Fermi level at the conduction-band bottom, As on S's site and a distant vacancy of As together cost 0.6 eV less, so there this vacancy may turn into such a pair."]}, "run_times": {"this_property": ["Our DFT code, r²SCAN DFPT permittivity and Born charges with their ground state (4 atoms, 256 k-points, 864-point k-mesh for the density and further k-points of its own for the field's response): 74 s on 4 vCPUs (Intel Xeon 6975P-C).", "Our DFT code, RPA@r²SCAN dielectric matrix at one q-point with its ground state (4 atoms, 4 k-points, 764 empty bands, 150 eV screening cutoff): 8 s on 4 vCPUs (AMD EPYC).", "Our DFT code, DD-RSH-CAM single point (4 atoms, 196 k-points): 30 s on 16 vCPUs (AMD EPYC).", "Our DFT code, DD-RSH-CAM's screened stand-in single point with band energies (4 atoms, 196 k-points, bands at 1 k-point): 39 s on 16 vCPUs (AMD EPYC).", "Our DFT code, r²SCAN single point (4 atoms, 108 k-points): 7 s on 4 vCPUs (Intel Xeon).", "Our DFT code, HSE06 single point with band energies (4 atoms, 196 k-points, bands at 1 k-point): 32 s on 16 vCPUs (AMD EPYC).", "Our DFT code, r²SCAN single point with band energies (4 atoms, 256 k-points, bands at 4 k-points): 6 s on 4 vCPUs (AMD EPYC).", "Our DFT code, r²SCAN DFPT Γ-point phonons, permittivity and Born charges with their ground state (4 atoms, 256 k-points, 864-point k-mesh for the density and further k-points of its own for the field's response): 91 s on 4 vCPUs (AMD EPYC).", "pydefect, finite-size charge corrections, 29 runs: 2 to 3 s each on 4 vCPUs (AMD EPYC), summing to 73 s.", "Its runs, timed or not, include those on the perfect crystal, and the semilocal search for the defect's structures."]}}